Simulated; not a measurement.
{"series": "Core levels after a step on bare Pt(111): W(CO)₆ loses one CO after another, the first as it arrives from the gas", "what_changes": "the number of ligands already lost", "about": "These values are gathered from the members' own records, and the series may have further members that aren't given here. A pair of members is compared in the methods that have both. The methods disagree on it if two put it in opposite orders, each by more than any stated margin, and it's otherwise too close to tell if one is within that margin. Signs are counted likewise. A percentage is null where the mean size is within the margin. Agreement between methods doesn't show that they're right.", "quantities": [{"quantity": "W 4f7/2 binding energy from the Fermi level, in eV", "methods_and_checks": ["Plane-wave PAW DFT in VASP 6.6.1, as the difference of total energies with and without a core hole, corrected on a surface for the hole's periodic images. Each functional takes the same structure, which r²SCAN+rVV10 in our DFT code relaxed, mostly from a learned potential's proposal. Each element's binding energies are tied to one measured line, so the functionals' agreement on their size shows little, and it's their changes between members that test them. The runs have a frozen core, and on our test molecules r²SCAN's 2p shifts of Al, Si, P and S were on average 6 to 7% larger than all-electron PySCF's, by up to 0.6 eV, and some metals' were off by as large a share or more. A small shift whose initial- and final-state parts nearly cancel can be off by a larger one. A member with unlike atoms of an element gives the sort that its note names. Unless the quantity names an element, that atom can be of another element from one member to the next, as the one that binds comes first. Outside metals each face has its own zero, its vacuum level, so a change of binding energy between faces includes that of their potentials, and spectra wouldn't show it as it stands. Members can differ in their site and coverage, and their own records have the known errors."], "members": [{"member": "0", "note": "4f7/2 of W in C5O5W, bonded to 5 C, and to 2 Pt of the surface; its own record has a doubt; its sort is unchecked against measurements", "r²SCAN": 31.11, "RPBE": 31.11, "PBEsol": 31.07}, {"member": "1", "note": "4f7/2 of W in C4O4W, bonded to 4 C, and to 4 Pt of the surface; its own record has a doubt; its sort is unchecked against measurements", "r²SCAN": 31.03, "RPBE": 31.05, "PBEsol": 31.01}], "agreement": {"margin": 0.1, "all methods": {"on_each_member's_sign": {"agree": 2, "disagree": 0}, "on_each_pair's_order": {"agree": 0, "disagree": 0, "too_close_to_tell": 1}}, "RPBE against r²SCAN": {"on_each_member's_sign": {"agree": 2, "disagree": 0}, "on_each_pair's_order": {"agree": 0, "disagree": 0, "too_close_to_tell": 1}, "mean_difference": 0.01, "mean_absolute_difference_as_percent_of_the_mean_size": 0.0, "mean_absolute_difference_in_changes_between_members_as_percent_of_their_mean_size": null}, "PBEsol against r²SCAN": {"on_each_member's_sign": {"agree": 2, "disagree": 0}, "on_each_pair's_order": {"agree": 0, "disagree": 0, "too_close_to_tell": 1}, "mean_difference": -0.03, "mean_absolute_difference_as_percent_of_the_mean_size": 0.1, "mean_absolute_difference_in_changes_between_members_as_percent_of_their_mean_size": null}}}, {"quantity": "C 1s binding energy from the Fermi level, in eV", "methods_and_checks": ["Plane-wave PAW DFT in VASP 6.6.1, as the difference of total energies with and without a core hole, corrected on a surface for the hole's periodic images. Each functional takes the same structure, which r²SCAN+rVV10 in our DFT code relaxed, mostly from a learned potential's proposal. Each element's binding energies are tied to one measured line, so the functionals' agreement on their size shows little, and it's their changes between members that test them. The runs have a frozen core, and on our test molecules r²SCAN's 2p shifts of Al, Si, P and S were on average 6 to 7% larger than all-electron PySCF's, by up to 0.6 eV, and some metals' were off by as large a share or more. A small shift whose initial- and final-state parts nearly cancel can be off by a larger one. A member with unlike atoms of an element gives the sort that its note names. Unless the quantity names an element, that atom can be of another element from one member to the next, as the one that binds comes first. Outside metals each face has its own zero, its vacuum level, so a change of binding energy between faces includes that of their potentials, and spectra wouldn't show it as it stands. Members can differ in their site and coverage, and their own records have the known errors."], "members": [{"member": "0", "note": "1s of C in CO, bonded to O, and to 3 Pt of the surface; its own record has a doubt; its sort is unchecked against measurements", "r²SCAN": 285.71, "RPBE": 285.66, "PBEsol": 285.84}, {"member": "1", "note": "1s of C in CO, bonded to O, and to 3 Pt of the surface; its own record has a doubt; its sort is unchecked against measurements", "r²SCAN": 285.72, "RPBE": 285.67, "PBEsol": 285.86}], "agreement": {"margin": 0.1, "all methods": {"on_each_member's_sign": {"agree": 2, "disagree": 0}, "on_each_pair's_order": {"agree": 0, "disagree": 0, "too_close_to_tell": 1}}, "RPBE against r²SCAN": {"on_each_member's_sign": {"agree": 2, "disagree": 0}, "on_each_pair's_order": {"agree": 0, "disagree": 0, "too_close_to_tell": 1}, "mean_difference": -0.05, "mean_absolute_difference_as_percent_of_the_mean_size": 0.0, "mean_absolute_difference_in_changes_between_members_as_percent_of_their_mean_size": null}, "PBEsol against r²SCAN": {"on_each_member's_sign": {"agree": 2, "disagree": 0}, "on_each_pair's_order": {"agree": 0, "disagree": 0, "too_close_to_tell": 1}, "mean_difference": 0.135, "mean_absolute_difference_as_percent_of_the_mean_size": 0.0, "mean_absolute_difference_in_changes_between_members_as_percent_of_their_mean_size": null}}}, {"quantity": "O 1s binding energy from the Fermi level, in eV", "methods_and_checks": ["Plane-wave PAW DFT in VASP 6.6.1, as the difference of total energies with and without a core hole, corrected on a surface for the hole's periodic images. Each functional takes the same structure, which r²SCAN+rVV10 in our DFT code relaxed, mostly from a learned potential's proposal. Each element's binding energies are tied to one measured line, so the functionals' agreement on their size shows little, and it's their changes between members that test them. The runs have a frozen core, and on our test molecules r²SCAN's 2p shifts of Al, Si, P and S were on average 6 to 7% larger than all-electron PySCF's, by up to 0.6 eV, and some metals' were off by as large a share or more. A small shift whose initial- and final-state parts nearly cancel can be off by a larger one. A member with unlike atoms of an element gives the sort that its note names. Unless the quantity names an element, that atom can be of another element from one member to the next, as the one that binds comes first. Outside metals each face has its own zero, its vacuum level, so a change of binding energy between faces includes that of their potentials, and spectra wouldn't show it as it stands. Members can differ in their site and coverage, and their own records have the known errors."], "members": [{"member": "0", "note": "1s of O in CO, bonded to C; its own record has a doubt; its sort is unchecked against measurements", "r²SCAN": 530.29, "RPBE": 530.34, "PBEsol": 530.43}, {"member": "1", "note": "1s of O in CO, bonded to C; its own record has a doubt; its sort is unchecked against measurements", "r²SCAN": 530.35, "RPBE": 530.39, "PBEsol": 530.49}], "agreement": {"margin": 0.1, "all methods": {"on_each_member's_sign": {"agree": 2, "disagree": 0}, "on_each_pair's_order": {"agree": 0, "disagree": 0, "too_close_to_tell": 1}}, "RPBE against r²SCAN": {"on_each_member's_sign": {"agree": 2, "disagree": 0}, "on_each_pair's_order": {"agree": 0, "disagree": 0, "too_close_to_tell": 1}, "mean_difference": 0.045, "mean_absolute_difference_as_percent_of_the_mean_size": 0.0, "mean_absolute_difference_in_changes_between_members_as_percent_of_their_mean_size": null}, "PBEsol against r²SCAN": {"on_each_member's_sign": {"agree": 2, "disagree": 0}, "on_each_pair's_order": {"agree": 0, "disagree": 0, "too_close_to_tell": 1}, "mean_difference": 0.14, "mean_absolute_difference_as_percent_of_the_mean_size": 0.0, "mean_absolute_difference_in_changes_between_members_as_percent_of_their_mean_size": null}}}, {"quantity": "shift from the substrate's own line, of a surface atom that the species has changed, in eV", "methods_and_checks": ["Plane-wave PAW DFT in VASP 6.6.1, as the difference of total energies with and without a core hole, corrected on a surface for the hole's periodic images. Each functional takes the same structure, which r²SCAN+rVV10 in our DFT code relaxed, mostly from a learned potential's proposal. Each element's binding energies are tied to one measured line, so the functionals' agreement on their size shows little, and it's their changes between members that test them. The runs have a frozen core, and on our test molecules r²SCAN's 2p shifts of Al, Si, P and S were on average 6 to 7% larger than all-electron PySCF's, by up to 0.6 eV, and some metals' were off by as large a share or more. A small shift whose initial- and final-state parts nearly cancel can be off by a larger one. A member with unlike atoms of an element gives the sort that its note names. Unless the quantity names an element, that atom can be of another element from one member to the next, as the one that binds comes first. Outside metals each face has its own zero, its vacuum level, so a change of binding energy between faces includes that of their potentials, and spectra wouldn't show it as it stands. Members can differ in their site and coverage, and their own records have the known errors."], "members": [{"member": "0", "note": "4f7/2 of surface Pt bonded to 9 Pt, and to C of the species; its own record has a doubt; its sort is unchecked against measurements", "r²SCAN": 0.11, "RPBE": 0.06, "PBEsol": 0.05}, {"member": "1", "note": "4f7/2 of surface Pt bonded to 9 Pt, and to C of the species; its own record has a doubt; its sort is unchecked against measurements", "r²SCAN": 0.14, "RPBE": 0.1, "PBEsol": 0.08}], "agreement": {"margin": 0.1, "all methods": {"on_each_member's_sign": {"agree": 0, "disagree": 0, "too_close_to_tell": 2}, "on_each_pair's_order": {"agree": 0, "disagree": 0, "too_close_to_tell": 1}}, "RPBE against r²SCAN": {"on_each_member's_sign": {"agree": 0, "disagree": 0, "too_close_to_tell": 2}, "on_each_pair's_order": {"agree": 0, "disagree": 0, "too_close_to_tell": 1}, "mean_difference": -0.045, "mean_absolute_difference_as_percent_of_the_mean_size": 36.0, "mean_absolute_difference_in_changes_between_members_as_percent_of_their_mean_size": null}, "PBEsol against r²SCAN": {"on_each_member's_sign": {"agree": 0, "disagree": 0, "too_close_to_tell": 2}, "on_each_pair's_order": {"agree": 0, "disagree": 0, "too_close_to_tell": 1}, "mean_difference": -0.06, "mean_absolute_difference_as_percent_of_the_mean_size": 48.0, "mean_absolute_difference_in_changes_between_members_as_percent_of_their_mean_size": null}}}]}